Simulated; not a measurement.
{"material": "amorphous SiO₂/largely crystalline HfO₂ with an oxide layer of 50% Sn and 50% Zr", "family": "dipole layers between amorphous silica and largely crystalline hafnia", "design": {"dopant": "Zr", "codopant": "Sn", "share": 50}, "added_cations_1e14_per_cm2": {"Sn": 3.63, "Zr": 3.63}, "method": "Learned potentials made this structure. NEP89 quenched the two films, and PET-MAD relaxed them, and then, with every mass set to 25 u, melted the middle of the stack at 5000 K, held it at 3200 K for 4.5 ps, cooled it to 1400 K in 9 ps and then to 100 K, and relaxed it. r²SCAN at 500 eV (PAW, Γ point, dipole correction) then relaxed it for up to 12 steps, towards 0.12 eV/Å. Atoms tagged 0 stayed where the potentials put them, and those tagged 2 moved as one body. The undoped stacks' and crystalline oxides' values were calculated beforehand in the DFT code, with the same PAW files. A threshold shift is the vacuum step of a blank, which is the same stack with a layer of HfO₂, less this stack's.", "check_against_measurements": "This method missed its check: for six elements, differences between mean shifts were 0.32 V off, where 0.25 was allowed and predicting no change gives 0.44. That supports a large change's direction, and not its size. The other quantities are unchecked. No measured shift was compared for Sn. No measured shift was compared for Zr.", "limits": "There is no silicon channel, gate metal or fixed charge, and the layer was put at the interface by hand. The potentials have no explicit long-range electrostatics. PET-MAD's energies favour large dipoles more than r²SCAN's do, so it probably exaggerates differences between layers. The slab's free faces can set its gap. The melt's height is fixed by an assumed volume for each oxide, which the added thickness mostly repeats.", "note": "This is one small glass. Its step scatters from glass to glass by 0.6 to 1.2 V, depending on the layer, so only the mean of many is a prediction. A state's shares are as the DFT code divides it among the atoms, and another division would give other shares.", "zero_of_the_shifts": "The blank only adds HfO₂ to HfO₂, which should shift nothing, yet its vacuum step lies 0.26 ± 0.05 V from that of the stack with no layer, for an unknown cause. So the zero of these shifts is unsure by about that much, and those from the blank were mostly more negative than the measured ones. This layer's mean shift is negative from the blank and positive from the stack with no layer, so the calculation doesn't show which way it moves a threshold.", "threshold_shift_of_all_cells_V": {"mean": -0.092, "standard_error": 0.066, "cells": 121, "mean_from_the_stack_with_no_layer": 0.193}, "r2SCAN": {"vacuum_step_hafnia_less_silica_eV": -1.59, "slab_gap_eV": 2.889, "highest_filled_state_shares": {"O": 0.95, "Si": 0.01, "Hf": 0.01, "Zr": 0.03, "Sn": 0.0}, "lowest_empty_state_shares": {"O": 0.53, "Si": 0.02, "Hf": 0.04, "Zr": 0.05, "Sn": 0.36}, "threshold_shift_V": -0.338, "largest_force_left_eV_per_angstrom": 0.087, "dopants": {"Sn": {"effective_coordination_number": 5.3, "oxygen_bond_angstrom": 2.059, "share_of_its_oxygens_on_Si": 0.18, "share_of_its_oxygens_on_Hf": 0.76}, "Zr": {"effective_coordination_number": 4.98, "oxygen_bond_angstrom": 2.082, "share_of_its_oxygens_on_Si": 0.25, "share_of_its_oxygens_on_Hf": 0.7}}, "Si_O_Si_bridges": 44, "oxygens_on_one_Si": 8, "O_O_bonds": 0}, "structure_from_the_learned_potentials": {"cell_angstrom": [10.5, 10.5, 29.0], "elements": "O O O O Si O O Si Si Si O O Si O O O O Si Si O O O O O Si Si O Si O O O O O Si Si Si O Si Si Si Si O O O O O O Si O O O O O O O O O O Si Si Si O O Si O O Si O O O Si O O O O O Hf O O Hf O O O O Hf O O O O O O O Hf O Hf O Hf O O Hf O O Hf Hf Hf Hf O Hf Hf O O Hf O O Hf O O O O O O Hf Hf O Hf O O O O O Hf Hf Hf O O Hf O Hf O O Hf O O O Zr O Sn O Sn O Sn O O O Zr Zr O Sn O O O O O O Zr O O O", "tags": "101101000001100010010001011001010111111110001101100101011110111010010001211112222122122111112211122211121112211212122121211121121212222212211222111111111111111111111111", "positions_angstrom": [[1.725, 5.899, 10.306], [8.428, 9.501, 7.261], [1.064, 2.883, 9.513], [0.605, 6.261, 12.564], [6.46, 1.243, 5.784], [0.552, 6.265, 17.78], [7.334, 5.438, 5.501], [0.918, 10.482, 6.298], [5.293, 10.36, 8.029], [8.407, 6.592, 5.959], [3.147, 2.494, 5.867], [8.465, 2.664, 14.161], [7.204, 7.752, 11.13], [2.041, 4.934, 5.837], [6.105, 4.55, 7.751], [6.341, 0.931, 7.376], [5.451, 10.406, 9.648], [0.314, 2.493, 8.111], [7.405, 8.448, 7.956], [0.73, 8.429, 15.386], [0.814, 1.424, 7.021], [8.409, 8.034, 5.129], [5.873, 8.886, 7.567], [4.739, 5.381, 9.801], [0.693, 5.272, 6.705], [6.624, 0.086, 10.785], [6.317, 1.462, 11.589], [3.574, 0.929, 5.912], [9.287, 2.164, 8.504], [4.98, 2.797, 9.733], [3.861, 0.274, 7.388], [2.496, 0.191, 16.017], [2.281, 0.068, 5.4], [0.7, 9.244, 9.08], [1.896, 5.499, 11.856], [9.562, 5.824, 12.103], [3.862, 1.745, 12.143], [1.228, 7.008, 9.3], [9.39, 1.188, 9.878], [8.096, 4.188, 14.442], [2.21, 9.135, 15.452], [7.872, 6.982, 7.452], [10.147, 10.115, 5.35], [5.003, 0.852, 5.114], [6.798, 9.246, 11.718], [2.094, 8.425, 9.493], [0.218, 3.897, 7.37], [5.062, 2.495, 11.368], [7.36, 7.864, 14.705], [9.927, 5.966, 5.934], [1.153, 6.205, 7.933], [8.611, 7.081, 11.666], [7.592, 0.254, 5.124], [2.748, 9.403, 13.93], [3.555, 4.084, 7.878], [8.047, 0.369, 10.061], [1.352, 1.797, 14.243], [5.336, 4.019, 11.978], [0.315, 3.407, 10.884], [6.264, 4.364, 6.119], [4.911, 5.516, 11.4], [0.122, 0.111, 9.69], [10.311, 7.886, 9.408], [4.898, 4.13, 8.791], [9.842, 2.099, 11.191], [6.743, 2.852, 5.669], [3.355, 4.049, 6.252], [1.514, 3.888, 11.891], [0.94, 9.397, 7.502], [4.732, 4.597, 5.564], [8.635, 9.6, 5.651], [7.366, 8.149, 9.56], [4.558, 9.588, 22.07], [3.03, 2.051, 18.088], [3.182, 4.228, 20.073], [5.577, 2.824, 18.672], [1.721, 6.088, 19.755], [7.327, 0.841, 23.83], [2.029, 9.586, 21.864], [0.787, 2.588, 23.453], [7.327, 7.844, 23.842], [0.702, 0.836, 19.847], [7.327, 4.336, 23.836], [4.884, 4.342, 23.879], [9.879, 0.823, 18.272], [4.884, 7.836, 23.881], [4.562, 2.59, 22.065], [8.491, 7.892, 20.147], [7.984, 4.378, 20.249], [8.58, 9.673, 18.226], [3.089, 6.179, 18.19], [5.369, 5.845, 19.241], [6.032, 2.588, 23.459], [9.806, 9.587, 22.073], [7.258, 6.391, 16.207], [8.239, 10.366, 15.453], [7.312, 2.53, 19.735], [4.885, 0.84, 23.881], [7.278, 6.096, 21.881], [6.031, 9.588, 23.462], [10.417, 1.166, 16.285], [0.724, 4.262, 16.096], [1.886, 9.545, 19.733], [0.782, 6.088, 23.455], [1.807, 2.575, 19.711], [1.863, 2.284, 16.245], [8.635, 2.611, 18.193], [3.444, 7.838, 22.35], [6.026, 6.089, 23.462], [0.567, 4.414, 19.658], [3.199, 0.87, 20.291], [8.691, 7.84, 22.364], [3.186, 7.774, 20.209], [7.277, 9.59, 21.877], [7.18, 6.264, 19.823], [4.561, 6.09, 22.062], [10.139, 4.342, 23.883], [5.892, 7.768, 16.891], [2.08, 7.841, 23.828], [8.54, 0.886, 20.167], [9.807, 6.092, 22.069], [4.417, 7.773, 18.371], [7.178, 9.73, 19.681], [5.992, 0.822, 20.132], [3.447, 4.339, 22.347], [6.528, 4.757, 14.439], [5.567, 5.05, 16.75], [2.034, 2.591, 21.864], [5.971, 8.149, 19.651], [2.08, 4.335, 23.821], [4.561, 0.881, 18.7], [3.449, 0.838, 22.348], [8.695, 4.34, 22.362], [10.14, 0.84, 23.882], [9.81, 2.592, 22.069], [0.786, 9.586, 23.454], [8.525, 4.682, 15.963], [8.697, 0.839, 22.359], [2.08, 0.836, 23.818], [5.188, 0.028, 14.674], [9.756, 7.947, 18.364], [2.031, 6.095, 21.868], [10.138, 7.836, 23.886], [7.282, 2.594, 21.875], [9.881, 1.226, 14.359], [9.84, 9.99, 13.416], [9.296, 8.709, 14.831], [9.011, 7.575, 16.473], [4.376, 4.39, 18.343], [8.877, 5.161, 13.399], [2.064, 5.976, 16.32], [3.835, 2.495, 15.064], [0.655, 7.776, 19.934], [0.654, 2.612, 18.005], [3.452, 0.781, 13.908], [9.919, 4.312, 17.659], [3.176, 5.654, 14.676], [4.585, 4.334, 15.144], [2.957, 7.961, 16.383], [8.264, 6.038, 18.153], [6.024, 6.693, 11.576], [3.087, 4.126, 16.812], [3.523, 9.594, 18.486], [9.766, 4.695, 10.914], [6.428, 9.605, 15.809], [6.034, 10.35, 17.726], [0.575, 9.512, 18.128], [3.47, 5.82, 12.117]]}, "structure_after_r2SCAN": {"cell_angstrom": [10.5, 10.5, 29.0], "elements": "O O O O Si O O Si Si Si O O Si O O O O Si Si O O O O O Si Si O Si O O O O O Si Si Si O Si Si Si Si O O O O O O Si O O O O O O O O O O Si Si Si O O Si O O Si O O O Si O O O O O Hf O O Hf O O O O Hf O O O O O O O Hf O Hf O Hf O O Hf O O Hf Hf Hf Hf O Hf Hf O O Hf O O Hf O O O O O O Hf Hf O Hf O O O O O Hf Hf Hf O O Hf O Hf O O Hf O O O Zr O Sn O Sn O Sn O O O Zr Zr O Sn O O O O O O Zr O O O", "tags": "101101000001100010010001011001010111111110001101100101011110111010010001211112222122122111112211122211121112211212122121211121121212222212211222111111111111111111111111", "positions_angstrom": [[1.777, 5.974, 10.335], [8.428, 9.501, 7.261], [1.039, 2.914, 9.524], [0.585, 6.305, 12.561], [6.46, 1.243, 5.784], [0.199, 6.793, 17.646], [7.334, 5.438, 5.501], [0.918, 10.482, 6.298], [5.293, 10.36, 8.029], [8.407, 6.592, 5.959], [3.147, 2.494, 5.867], [8.009, 3.019, 14.105], [7.199, 7.809, 11.114], [2.041, 4.934, 5.837], [6.105, 4.55, 7.751], [6.341, 0.931, 7.376], [5.426, 10.419, 9.645], [0.314, 2.493, 8.111], [7.405, 8.448, 7.956], [0.313, 8.978, 15.28], [0.814, 1.424, 7.021], [8.409, 8.034, 5.129], [5.873, 8.886, 7.567], [4.711, 5.386, 9.794], [0.693, 5.272, 6.705], [6.584, 0.113, 10.787], [6.231, 1.448, 11.629], [3.574, 0.929, 5.912], [9.287, 2.164, 8.504], [5.027, 2.79, 9.691], [3.861, 0.274, 7.388], [2.112, 0.684, 15.903], [2.281, 0.068, 5.4], [0.687, 9.26, 9.083], [1.898, 5.541, 11.881], [9.537, 5.932, 12.078], [3.745, 1.962, 12.017], [1.251, 7.035, 9.287], [9.369, 1.212, 9.889], [7.726, 4.569, 14.342], [1.812, 9.64, 15.336], [7.872, 6.982, 7.452], [10.147, 10.115, 5.35], [5.003, 0.852, 5.114], [6.752, 9.276, 11.713], [2.092, 8.464, 9.489], [0.218, 3.897, 7.37], [5.068, 2.547, 11.324], [6.997, 8.266, 14.551], [9.927, 5.966, 5.934], [1.153, 6.205, 7.933], [8.646, 7.227, 11.626], [7.592, 0.254, 5.124], [2.352, 9.874, 13.81], [3.555, 4.084, 7.878], [8.006, 0.432, 10.083], [0.954, 2.23, 14.103], [5.459, 4.042, 11.906], [0.28, 3.472, 10.876], [6.264, 4.364, 6.119], [4.956, 5.517, 11.379], [0.093, 0.118, 9.712], [10.319, 7.888, 9.394], [4.898, 4.13, 8.791], [9.796, 2.17, 11.187], [6.743, 2.852, 5.669], [3.355, 4.049, 6.252], [1.48, 3.945, 11.88], [0.94, 9.397, 7.502], [4.732, 4.597, 5.564], [8.635, 9.6, 5.651], [7.372, 8.198, 9.554], [4.205, 10.128, 21.918], [2.679, 2.569, 17.922], [2.844, 4.76, 19.922], [5.219, 3.359, 18.522], [1.369, 6.619, 19.608], [6.974, 1.382, 23.678], [1.676, 10.126, 21.712], [0.434, 3.128, 23.3], [6.973, 8.384, 23.689], [0.357, 1.375, 19.709], [6.973, 4.877, 23.684], [4.53, 4.882, 23.726], [9.52, 1.356, 18.141], [4.53, 8.376, 23.729], [4.209, 3.13, 21.913], [8.147, 8.422, 19.98], [7.644, 4.908, 20.104], [8.221, 10.206, 18.061], [2.741, 6.696, 18.042], [5.029, 6.36, 19.077], [5.678, 3.129, 23.306], [9.452, 10.128, 21.921], [6.891, 6.853, 16.067], [7.879, 10.808, 15.286], [6.952, 3.071, 19.587], [4.532, 1.381, 23.729], [6.925, 6.637, 21.728], [5.677, 10.128, 23.31], [10.016, 1.683, 16.145], [0.345, 4.794, 15.956], [1.532, 10.083, 19.584], [0.428, 6.629, 23.302], [1.461, 3.108, 19.552], [1.471, 2.769, 16.085], [8.27, 3.142, 18.054], [3.09, 8.379, 22.197], [5.673, 6.63, 23.31], [0.234, 4.942, 19.51], [2.857, 1.411, 20.133], [8.338, 8.38, 22.211], [2.84, 8.297, 20.06], [6.923, 10.13, 21.724], [6.836, 6.793, 19.672], [4.207, 6.631, 21.91], [9.786, 4.882, 23.731], [5.548, 8.256, 16.764], [1.727, 8.382, 23.676], [8.185, 1.421, 20.01], [9.454, 6.632, 21.916], [4.065, 8.29, 18.243], [6.825, 10.26, 19.526], [5.639, 1.352, 19.973], [3.093, 4.88, 22.194], [6.181, 5.194, 14.272], [5.186, 5.555, 16.564], [1.68, 3.131, 21.712], [5.632, 8.669, 19.504], [1.727, 4.876, 23.669], [4.207, 1.408, 18.547], [3.095, 1.379, 22.195], [8.341, 4.881, 22.209], [9.787, 1.38, 23.729], [9.456, 3.132, 21.917], [0.432, 10.126, 23.302], [8.129, 5.116, 15.852], [8.344, 1.38, 22.206], [1.727, 1.377, 23.666], [4.813, 0.501, 14.603], [9.414, 8.491, 18.204], [1.677, 6.635, 21.716], [9.784, 8.377, 23.733], [6.929, 3.135, 21.723], [9.486, 1.634, 14.205], [9.434, 10.395, 13.233], [8.9, 9.141, 14.656], [8.635, 8.06, 16.336], [4.018, 4.918, 18.182], [8.705, 5.387, 13.339], [1.69, 6.48, 16.181], [3.416, 3.009, 14.876], [0.309, 8.312, 19.78], [0.292, 3.13, 17.858], [3.098, 1.22, 13.783], [9.543, 4.828, 17.512], [2.773, 6.152, 14.523], [4.196, 4.835, 14.966], [2.562, 8.452, 16.239], [7.904, 6.521, 18.004], [6.046, 6.715, 11.531], [2.728, 4.642, 16.655], [3.172, 10.112, 18.35], [9.736, 4.765, 10.92], [6.074, 10.074, 15.698], [5.677, 10.847, 17.589], [0.225, 10.057, 17.991], [3.513, 5.733, 12.162]]}, "run_times": ["melt and quench of 2 cells with the learned potential PET-MAD, 64 runs (168 atoms): 2,034 to 7,077 s each on 4 vCPUs (AMD EPYC, Intel Xeon).", "r²SCAN relaxation, 127 runs (168 atoms): 129 to 1,223 s each on 16 vCPUs (AMD EPYC, Intel Xeon).", "HSE06 single point, 4 runs (168 atoms): 592 to 696 s each on 16 vCPUs (AMD EPYC, Intel Xeon)."]}